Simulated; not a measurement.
{"formula": "Ca8Sb5As", "space_group": "I-4", "property": "electric field gradients and quadrupole couplings", "method": {"name": "r²SCAN+rVV10", "program": "dft", "known_error": "In our tests on 74 crystals, 83 quadrupole couplings of various elements lay typically 10% from the measured ones, and within 25% four times in five, though small ones can be far off."}, "notes": ["The gradients are for atoms at rest. Vzz is the tensor's principal value of largest size. A coupling is the size of eQVzz/h, for the isotope's tabulated quadrupole moment Q (Stone, IAEA, INDC(NDS)-0833, 2021). A site's number counts its element's sites in the structure's order.", "Spin–orbit coupling is left out, which can move the gradients at and beside Sb. In our tests it moved some heavy elements' by next to nothing, and Bi's in Bi₂Se₃ by over half."], "caution": "Some of these results are doubtful; see the notes after them.", "values": {"sites": {"Ca1": {"Vzz_1e21_V_per_m2": 0.73, "asymmetry": 0.72, "isotope": "43Ca", "quadrupole_coupling_size_MHz": 0.716, "highest_NQR_line_MHz": 0.145}, "Ca2": {"Vzz_1e21_V_per_m2": -0.74, "asymmetry": 0.4, "isotope": "43Ca", "quadrupole_coupling_size_MHz": 0.727, "highest_NQR_line_MHz": 0.153}, "Sb1": {"Vzz_1e21_V_per_m2": 6.22, "asymmetry": 0.0, "isotope": "121Sb", "quadrupole_coupling_size_MHz": 81.6, "highest_NQR_line_MHz": 24.5}, "Sb2": {"Vzz_1e21_V_per_m2": -7.41, "asymmetry": 0.97, "isotope": "121Sb", "quadrupole_coupling_size_MHz": 97.3, "highest_NQR_line_MHz": 25.9}, "As": {"Vzz_1e21_V_per_m2": 4.41, "asymmetry": 0.0, "Vzz_axis": "along c", "isotope": "75As", "quadrupole_coupling_size_MHz": 33.2, "highest_NQR_line_MHz": 16.6}}}, "structure": {"cell": {"a": 9.312, "c": 9.396}, "sites": [["Ca", "8g", 0.0709, 0.1884, 0.3013], ["Ca", "8g", 0.0742, 0.3281, 0.956], ["Sb", "2a", 0, 0, 0], ["Sb", "8g", 0.1225, 0.2513, 0.6287], ["As", "2c", 0, 0.5, 0.25]], "relaxed_in": "r²SCAN+rVV10", "starting_structure": "a calculated one from the Alexandria database"}, "ground_state": {"method": "r²SCAN+rVV10", "program": "dft", "energy_above_hull_meV_per_atom": 36, "magnetic_order": "none"}, "notes_on_the_results": {"notes": ["By Löwdin's projections, As's p orbital along the axis of Vzz holds 1.39 electrons, and the two across it 1.43 each on average. These counts move charge from anions to cations, so they compare only between sites with like neighbours, and to about 0.03 electron. In our tests an imbalance of under 0.2 electron followed the gradient poorly.", "At Ca1, Ca2, Sb1 and Sb2, a coarser mesh of k-points may change the gradient by up to a quarter, or by 0.04 × 10²¹ V/m² where it is small.", "Where the asymmetry is near 1, Vzz's sign and axis say little.", "The remaining notes are on the crystal's structure and ground state.", "The ground state's Fermi level lies about 0.7 eV below a gap of about 1.4 eV, with 2 holes between them for every 14 atoms."]}, "run_times": {"this_property": ["r²SCAN+rVV10 single point with electric field gradients, 2 runs (14 atoms): 18 s (6×6×6 k-mesh) and 35 s (500 k-points) on 16 vCPUs (AMD EPYC).", "r²SCAN+rVV10 single point (14 atoms, 6×6×6 k-mesh): 28 s on 16 vCPUs (AMD EPYC).", "Together these used 22 vCPU-minutes."]}}